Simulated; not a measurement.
{"material": "amorphous Co₆₂P₂₄Y₈Si₆", "nominal_atomic_percent": {"Co": 62.0, "P": 24.0, "Si": 6.0, "Y": 8.0}, "how_its_cells_were_made": "The learned potential PET-OMat-S 1.0 cooled 4 melts of about 100 atoms (starting temperature 2000 to 2300 K) at 22 to 26 K/ps, with its pressure corrected to DFT's, to 45% of their starting temperature, and then to 300 K in a few ps. VASP, in r²SCAN at one k-point, with collinear spin from a ferromagnetic start, then relaxed each glass's atoms and volume at 0 K. So fast a quench leaves more disorder than a real glass has, and the composition may really crystallise or unmix.", "cell": "Number 3 of 4. One cell's values scatter about the glass's.", "atoms_in_the_cell": {"Co": 62, "P": 24, "Si": 6, "Y": 8}, "structure": {"method": "A learned potential's quench, relaxed in r²SCAN by VASP.", "cubic_cell_side_angstrom": 10.755, "positions_angstrom": {"Co": [[4.42, 5.41, 3.72], [6.01, 4.13, 0.96], [3.76, 5.02, 10.3], [8.31, 1.36, 7.75], [2.02, 2.23, 3.56], [9.87, 7.75, 4.32], [2.53, 10.31, 10.16], [0.13, 5.64, 7.01], [1.16, 10.75, 2.66], [10.72, 10.0, 0.39], [4.15, 1.52, 4.97], [0.2, 7.7, 1.6], [4.9, 5.57, 8.05], [9.52, 4.31, 2.94], [6.33, 10.7, 7.52], [1.46, 8.07, 9.9], [4.92, 7.91, 7.37], [10.73, 4.31, 9.13], [1.6, 8.59, 3.64], [9.13, 2.37, 9.55], [2.25, 1.43, 1.09], [10.49, 10.62, 6.84], [4.79, 9.13, 9.39], [4.24, 1.77, 2.35], [4.7, 7.78, 2.59], [10.35, 3.69, 0.58], [8.81, 6.69, 2.23], [7.12, 6.54, 6.7], [2.02, 10.58, 5.39], [8.06, 1.06, 5.41], [8.87, 6.33, 8.39], [3.9, 9.23, 4.66], [8.17, 2.59, 1.14], [4.74, 0.5, 0.23], [7.89, 9.32, 5.52], [6.44, 6.15, 2.52], [8.25, 4.46, 10.02], [2.24, 6.32, 2.44], [7.21, 8.31, 8.14], [3.71, 6.06, 6.02], [3.24, 3.94, 1.8], [0.48, 3.69, 5.06], [3.58, 7.65, 0.48], [1.41, 5.8, 0.25], [9.76, 6.19, 10.75], [1.3, 6.3, 4.81], [0.78, 1.61, 9.9], [2.24, 5.69, 8.41], [5.81, 7.5, 4.75], [9.63, 8.47, 9.34], [4.08, 1.93, 7.33], [10.61, 2.11, 2.46], [7.17, 8.56, 1.71], [3.9, 10.21, 6.91], [3.14, 2.09, 9.61], [4.8, 3.75, 5.91], [1.97, 0.65, 7.84], [1.63, 3.27, 7.68], [9.78, 8.24, 6.82], [0.04, 1.06, 4.74], [7.91, 5.86, 4.39], [3.51, 9.93, 1.83]], "P": [[7.69, 8.0, 3.68], [5.71, 9.34, 5.92], [1.79, 8.95, 1.2], [6.09, 1.86, 6.16], [1.97, 4.89, 6.27], [9.91, 1.28, 0.61], [4.46, 5.75, 1.5], [3.23, 7.23, 4.29], [4.4, 0.41, 8.86], [6.99, 5.18, 8.4], [0.21, 6.62, 8.93], [3.7, 7.14, 9.14], [0.1, 9.54, 5.02], [9.26, 6.4, 5.94], [3.16, 0.25, 3.57], [5.99, 5.39, 5.3], [9.33, 2.52, 4.2], [9.07, 8.37, 0.67], [0.04, 6.12, 3.09], [3.67, 3.85, 8.33], [5.31, 9.17, 0.81], [3.79, 3.36, 3.88], [8.02, 4.85, 1.43], [6.09, 1.9, 1.17]], "Si": [[1.85, 3.6, 10.63], [1.99, 2.02, 5.87], [0.46, 10.06, 8.95], [10.59, 1.89, 7.79], [1.07, 4.07, 2.39], [8.63, 9.94, 7.81]], "Y": [[6.5, 6.84, 10.46], [9.2, 10.38, 2.88], [5.99, 10.52, 3.34], [6.65, 3.2, 3.62], [7.53, 10.56, 10.42], [1.9, 8.24, 6.94], [8.58, 3.83, 6.61], [6.08, 2.75, 9.22]]}}, "density": {"method": "The volume that VASP's r²SCAN gave after the learned potential's quench.", "known_error": "Against 31 measured amorphous metals it was 3% high on average, and its root-mean-square error in a change was 9%.", "g_per_cm3": 7.04}}